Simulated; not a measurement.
{"material": "MgY on 3C-SiC(001)", "family": "contacts to silicon carbide", "design": {"semiconductor": "3C-SiC", "face": "(001)", "contact": "MgY"}, "name": "MgY on 3C-SiC(001)", "semiconductor": "3C-SiC", "semiconductor_face": "(001)", "contact": "MgY", "contact_structure": "relaxed from COD 1539461", "contact_space_group": "Pm-3m", "spin": "none, so any magnetic order is left out", "terminating_element": null, "segregated_element": null, "method": "Periodic cells of alternating semiconductor and contact, each with two interfaces and its own orientation of the contact, which takes the strain. The learned potential PET-MAD chose each cell's endings and arrangement. Our DFT code then relaxed all but the semiconductor's middle in r²SCAN (PAW, 480 eV). A barrier joins r²SCAN's Fermi level to the bulk's HSE06 band edges through the electrostatic potential in that middle, with spin–orbit coupling in the valence edge. It and the interface energy are means of the cell's two interfaces. The interface energy is against the bulk semiconductor and the strained contact, whose strain energy is the learned potential's, at the chemical potentials given, which are in the middle of any range that is left free, and against the pure element for any added atoms. That with no reservoir has each cell at the potentials that favour it least, of those that the two crystals allow. A relaxation has settled once its forces are under 0.12 eV/Å and the next step promises under 0.03 eV, or once they are under 0.35 eV/Å and two steps have gained under 0.03 eV.", "check_against_measurements": {"summary": "This method failed its comparison with measurements on such contacts. Against 8 published barriers of cleanly laid or reacted contacts on bare 6H-SiC, it was 0.39 eV off (root mean square), and 0.18 eV too high on average. Seven more, on oxygen-covered 3C-SiC, were 0.71 eV too low. Over all 15, the difference between two contacts was 0.51 eV off, which is worse than the 0.41 eV of predicting none, and had the right sign in only 12 of 23 pairs that differ by 0.2 eV or more. Most compounds, and interface energies, are unchecked. The calculated gaps are 0.11 to 0.14 eV under the measured ones in Hara's thesis (Kyoto University). So these values are this method's, and aren't known to be a real contact's.", "properties": {}}, "notes": ["every interface is clean and at 0 K; the search lets the outer 3 to 4 Å of each crystal mix, which for a reactive metal can take up most or all of the contact, as that may be only 11 Å thick", "the search is short and can miss the lowest arrangement, and the barriers have no image lowering or band bending", "the k-mesh is shifted to leave out the zone's centre, so states at a band's very edge aren't sampled; a negative barrier means that the Fermi level lies in the band, and its size is rough", "VASP supplied the band edges' small steps from the k-mesh to the true extrema, and the spin–orbit shift"], "caution": "Some of these results are doubtful; see the notes after them.", "electron_barrier_eV": 0.3, "hole_barrier_eV": 1.92, "hse06_band_gap_eV": 2.22, "interface_energy_J_per_m2": 1.11, "interface_energy_with_no_reservoir_J_per_m2": 1.56, "values_are": "means over the cells", "cells_without_a_result": 0, "barrier_standard_error_eV": 0.19, "barrier_standard_error_is": "from the 0.27 eV by which such a contact's cells usually scatter", "chemical_potentials_against_the_elements_eV": {"Si": -0.36, "C": -0.36, "Mg": -0.13, "Y": -0.13}, "cells": [{"contact_face": "(100)", "contact_strains_percent": [2.0, 2.0], "area_angstrom2": 75.8, "formula": "C72Mg16Si82Y21", "electron_barrier_eV": 0.32, "hole_barrier_eV": 1.91, "interface_energy_J_per_m2": 1.25, "rough_electron_barriers_at_the_semiconductors_upper_and_lower_faces_from_the_field_in_its_middle_eV": [0.27, 0.37], "k_mesh": [4, 4, 1], "largest_force_eV_per_angstrom": 0.048, "relaxation_settled": true, "thickest_mixed_layer_angstrom": 0.6, "contact_atoms": 37, "contact_atoms_over_3.6_angstrom_from_the_semiconductors": 23, "structure_from_the_learned_potential": {"lattice_angstrom": [[6.157, 6.157, 0.0], [-6.157, 6.157, 0.0], [5.372, -0.777, 35.863]], "species": ["Mg", "Mg", "Mg", "Mg", "Mg", "Y", "Y", "Y", "Y", "Si", "Y", "Y", "Si", "Si", "Si", "Si", "Si", "Si", "Si", "Si", "C", "C", "C", "C", "C", "C", "C", "C", "Si", "Si", "Si", "Si", "Si", "Si", "Si", "Si", "C", "C", "C", "C", "C", "C", "C", "C", "Si", "Si", "Si", "Si", "Si", "Si", "Si", "Si", "C", "C", "C", "C", "C", "C", "C", "C", "Si", "Si", "Si", "Si", "Si", "Si", "Si", "Si", "C", "C", "C", "C", "C", "C", "C", "C", "Si", "Si", "Si", "Si", "Si", "Si", "Si", "Si", "C", "C", "C", "C", "C", "C", "C", "C", "Si", "Si", "Si", "Si", "Si", "Si", "Si", "Si", "C", "C", "C", "C", "C", "C", "C", "C", "Si", "Si", "Si", "Si", "Si", "Si", "Si", "Si", "C", "C", "C", "C", "C", "C", "C", "C", "Si", "Si", "Si", "Si", "Si", "Si", "Si", "Si", "C", "C", "C", "C", "C", "C", "C", "C", "Si", "Si", "Si", "Si", "Si", "Si", "Si", "Si", "C", "C", "C", "C", "C", "C", "C", "C", "Si", "Si", "Si", "Si", "Si", "Si", "Si", "Si", "Y", "Y", "Y", "Si", "Y", "Mg", "Y", "Mg", "Mg", "Mg", "Mg", "Mg", "Y", "Y", "Y", "Y", "Y", "Mg", "Mg", "Mg", "Mg", "Mg", "Y", "Y", "Y", "Y", "Y"], "cartesian_positions_angstrom": [[-1.426, 2.613, -15.067], [3.087, 4.923, -14.928], [0.768, 9.794, -14.8], [-4.346, 7.48, -14.761], [-0.246, 6.146, -14.776], [-2.938, 4.908, -13.029], [2.933, 7.447, -12.984], [-1.992, 8.996, -12.793], [0.112, 3.141, -12.241], [0.908, 9.295, -12.218], [-0.092, 12.052, -12.175], [0.014, 6.376, -11.577], [-4.346, 7.698, -10.39], [4.371, 7.707, -10.369], [1.86, 4.604, -10.353], [4.257, 4.579, -10.335], [-1.837, 4.579, -10.337], [-4.284, 4.563, -10.305], [1.949, 7.8, -10.257], [-1.942, 7.746, -10.259], [-4.623, 6.141, -9.302], [1.527, 6.192, -9.296], [4.609, 6.151, -9.298], [-1.537, 6.157, -9.291], [1.536, 3.073, -9.269], [-1.541, 3.071, -9.249], [-1.574, 9.252, -9.211], [1.6, 9.258, -9.171], [-0.005, 12.31, -8.212], [0.004, 3.08, -8.201], [-0.0, 9.243, -8.189], [-0.002, 6.165, -8.191], [-3.083, 6.156, -8.165], [3.075, 6.165, -8.166], [3.058, 3.085, -8.128], [-3.046, 3.084, -8.091], [0.0, 1.536, -7.112], [0.001, 4.624, -7.109], [-0.003, 7.696, -7.102], [-0.001, 10.784, -7.103], [-3.09, 7.688, -7.077], [3.064, 4.635, -7.075], [-3.066, 4.638, -7.058], [3.089, 7.686, -7.059], [4.62, 4.624, -5.994], [-1.539, 7.696, -5.991], [1.528, 1.534, -5.99], [1.532, 10.781, -5.988], [-1.525, 1.533, -5.986], [1.53, 4.625, -5.988], [1.534, 7.694, -5.987], [-1.526, 4.627, -5.982], [-1.534, 3.08, -4.906], [-1.534, 6.162, -4.9], [-4.622, 6.158, -4.901], [1.535, 3.08, -4.908], [1.534, 6.159, -4.9], [1.536, 9.237, -4.906], [-1.539, 9.238, -4.91], [4.622, 6.156, -4.9], [0.0, 0.0, -3.81], [0.0, 3.079, -3.81], [-3.079, 3.079, -3.81], [-3.079, 6.157, -3.81], [3.079, 3.079, -3.81], [3.079, 6.157, -3.81], [0.0, 6.157, -3.81], [0.0, 9.236, -3.81], [0.0, 1.539, -2.721], [0.0, 4.618, -2.721], [-3.079, 4.618, -2.721], [-3.079, 7.696, -2.721], [3.079, 4.618, -2.721], [3.079, 7.696, -2.721], [0.0, 7.696, -2.721], [0.0, 10.775, -2.721], [1.539, 10.775, -1.633], [1.539, 1.539, -1.633], [4.618, 7.696, -1.633], [-1.539, 4.618, -1.633], [-1.539, 7.696, -1.633], [4.618, 4.618, -1.633], [1.539, 4.618, -1.633], [1.539, 7.696, -1.633], [-4.618, 6.157, -0.544], [1.539, 3.079, -0.544], [-1.539, 3.079, -0.544], [-1.539, 6.157, -0.544], [-1.539, 9.236, -0.544], [4.618, 6.157, -0.544], [1.539, 6.157, -0.544], [1.539, 9.236, -0.544], [-3.079, 3.079, 0.544], [-3.079, 6.157, 0.544], [0.0, 0.0, 0.544], [0.0, 3.079, 0.544], [0.0, 6.157, 0.544], [0.0, 9.236, 0.544], [3.079, 3.079, 0.544], [3.079, 6.157, 0.544], [-3.079, 4.618, 1.633], [-3.079, 7.696, 1.633], [0.0, 1.539, 1.633], [0.0, 4.618, 1.633], [0.0, 7.696, 1.633], [0.0, 10.775, 1.633], [3.079, 4.618, 1.633], [3.079, 7.696, 1.633], [4.618, 7.696, 2.721], [-1.539, 4.618, 2.721], [-4.618, 4.618, 2.721], [1.539, 1.539, 2.721], [1.539, 4.618, 2.721], [1.539, 7.696, 2.721], [-1.539, 7.696, 2.721], [4.618, 4.618, 2.721], [-1.539, 3.079, 3.81], [-1.539, 6.157, 3.81], [-4.618, 6.157, 3.81], [1.539, 3.079, 3.81], [1.539, 6.157, 3.81], [1.539, 9.236, 3.81], [-1.539, 9.236, 3.81], [4.618, 6.157, 3.81], [-0.004, -0.003, 4.895], [-0.004, 3.09, 4.894], [-3.074, 3.084, 4.893], [-3.074, 6.157, 4.899], [3.083, 3.083, 4.896], [3.085, 6.14, 4.889], [-0.006, 6.144, 4.893], [-0.004, 9.235, 4.895], [3.092, 7.679, 5.959], [-0.014, 7.679, 5.976], [-0.01, 1.552, 5.974], [-3.068, 7.709, 5.99], [-0.008, 10.771, 6.004], [-3.07, 4.621, 6.006], [-0.002, 4.62, 6.019], [3.082, 4.609, 6.018], [1.549, 7.658, 7.002], [1.531, 1.559, 7.037], [-1.542, 1.541, 7.055], [-4.619, 4.619, 7.083], [-1.537, 7.695, 7.086], [-1.534, 10.768, 7.105], [1.539, 4.608, 7.11], [-1.543, 4.621, 7.114], [1.562, 9.18, 8.062], [-4.637, 6.186, 8.11], [1.55, 6.149, 8.172], [4.617, 6.153, 8.179], [1.52, 3.08, 8.189], [-1.555, 3.081, 8.188], [-1.506, 9.239, 8.229], [-1.557, 6.156, 8.224], [0.123, 8.825, 9.16], [0.017, 0.366, 9.178], [3.028, 8.922, 9.187], [-3.16, 6.512, 9.213], [3.08, 6.453, 9.245], [0.022, 6.438, 9.247], [-3.107, 8.907, 9.264], [-0.026, 2.792, 9.3], [-1.298, 10.655, 10.634], [-1.744, 4.832, 10.98], [1.593, 4.572, 11.02], [1.613, 9.882, 11.124], [-4.847, 6.671, 11.669], [0.105, 7.7, 11.76], [3.582, 7.697, 11.852], [-2.488, 8.28, 13.27], [-0.024, 3.081, 13.618], [-3.732, 4.103, 13.621], [4.882, 5.366, 13.727], [1.431, 6.312, 13.859], [2.554, 4.019, 15.599], [-4.878, 6.744, 15.418], [0.02, 9.013, 15.372], [-1.393, 5.566, 15.201], [3.693, 7.86, 15.582], [5.017, 5.375, 17.269], [-2.319, 7.794, 17.388], [-3.65, 4.252, 17.252], [1.076, 6.495, 17.238], [-0.081, 3.1, 17.229], [2.465, 4.212, 19.15], [-4.89, 6.744, 19.062], [0.12, 9.108, 19.008], [-1.301, 5.298, 19.287], [3.622, 7.794, 19.156]]}, "structure_relaxed_in_r2scan": {"lattice_angstrom": [[6.157, 6.157, 0.0], [-6.157, 6.157, 0.0], [5.404, -0.714, 35.76]], "species": ["Mg", "Mg", "Mg", "Mg", "Mg", "Y", "Y", "Y", "Y", "Si", "Y", "Y", "Si", "Si", "Si", "Si", "Si", "Si", "Si", "Si", "C", "C", "C", "C", "C", "C", "C", "C", "Si", "Si", "Si", "Si", "Si", "Si", "Si", "Si", "C", "C", "C", "C", "C", "C", "C", "C", "Si", "Si", "Si", "Si", "Si", "Si", "Si", "Si", "C", "C", "C", "C", "C", "C", "C", "C", "Si", "Si", "Si", "Si", "Si", "Si", "Si", "Si", "C", "C", "C", "C", "C", "C", "C", "C", "Si", "Si", "Si", "Si", "Si", "Si", "Si", "Si", "C", "C", "C", "C", "C", "C", "C", "C", "Si", "Si", "Si", "Si", "Si", "Si", "Si", "Si", "C", "C", "C", "C", "C", "C", "C", "C", "Si", "Si", "Si", "Si", "Si", "Si", "Si", "Si", "C", "C", "C", "C", "C", "C", "C", "C", "Si", "Si", "Si", "Si", "Si", "Si", "Si", "Si", "C", "C", "C", "C", "C", "C", "C", "C", "Si", "Si", "Si", "Si", "Si", "Si", "Si", "Si", "C", "C", "C", "C", "C", "C", "C", "C", "Si", "Si", "Si", "Si", "Si", "Si", "Si", "Si", "Y", "Y", "Y", "Si", "Y", "Mg", "Y", "Mg", "Mg", "Mg", "Mg", "Mg", "Y", "Y", "Y", "Y", "Y", "Mg", "Mg", "Mg", "Mg", "Mg", "Y", "Y", "Y", "Y", "Y"], "cartesian_positions_angstrom": [[-1.441, 2.548, -15.079], [3.038, 4.95, -14.927], [0.656, 9.691, -14.781], [-4.298, 7.467, -14.786], [-0.325, 6.095, -14.844], [-2.994, 4.783, -13.048], [2.903, 7.513, -12.95], [-2.078, 9.12, -12.686], [0.042, 3.151, -12.292], [0.804, 9.316, -12.224], [-0.083, 12.077, -12.298], [0.002, 6.417, -11.602], [-4.395, 7.714, -10.382], [4.399, 7.696, -10.385], [1.852, 4.568, -10.365], [4.296, 4.62, -10.319], [-1.853, 4.549, -10.382], [-4.31, 4.584, -10.358], [1.972, 7.769, -10.289], [-1.97, 7.742, -10.244], [-4.623, 6.141, -9.284], [1.542, 6.174, -9.292], [4.598, 6.164, -9.251], [-1.55, 6.14, -9.299], [1.534, 3.074, -9.225], [-1.539, 3.068, -9.251], [-1.57, 9.256, -9.207], [1.593, 9.25, -9.207], [-0.006, 12.31, -8.202], [-0.002, 3.078, -8.187], [0.007, 9.238, -8.198], [-0.001, 6.154, -8.199], [-3.087, 6.147, -8.164], [3.07, 6.165, -8.15], [3.058, 3.086, -8.12], [-3.055, 3.08, -8.108], [-0.001, 1.534, -7.092], [-0.004, 4.623, -7.095], [-0.0, 7.693, -7.103], [0.002, 10.777, -7.095], [-3.081, 7.682, -7.069], [3.064, 4.632, -7.058], [-3.068, 4.627, -7.054], [3.08, 7.692, -7.05], [4.622, 4.621, -5.993], [-1.535, 7.693, -5.994], [1.531, 1.533, -5.991], [1.532, 10.777, -5.989], [-1.529, 1.533, -5.985], [1.527, 4.624, -5.985], [1.53, 7.694, -5.987], [-1.528, 4.625, -5.982], [-1.535, 3.079, -4.9], [-1.534, 6.161, -4.895], [-4.621, 6.156, -4.897], [1.535, 3.078, -4.902], [1.534, 6.159, -4.894], [1.536, 9.236, -4.901], [-1.537, 9.235, -4.904], [4.622, 6.154, -4.895], [0.0, 0.0, -3.81], [0.0, 3.079, -3.81], [-3.079, 3.079, -3.81], [-3.079, 6.157, -3.81], [3.079, 3.079, -3.81], [3.079, 6.157, -3.81], [0.0, 6.157, -3.81], [0.0, 9.236, -3.81], [0.0, 1.539, -2.721], [0.0, 4.618, -2.721], [-3.079, 4.618, -2.721], [-3.079, 7.696, -2.721], [3.079, 4.618, -2.721], [3.079, 7.696, -2.721], [0.0, 7.696, -2.721], [0.0, 10.775, -2.721], [1.539, 10.775, -1.633], [1.539, 1.539, -1.633], [4.618, 7.696, -1.633], [-1.539, 4.618, -1.633], [-1.539, 7.696, -1.633], [4.618, 4.618, -1.633], [1.539, 4.618, -1.633], [1.539, 7.696, -1.633], [-4.618, 6.157, -0.544], [1.539, 3.079, -0.544], [-1.539, 3.079, -0.544], [-1.539, 6.157, -0.544], [-1.539, 9.236, -0.544], [4.618, 6.157, -0.544], [1.539, 6.157, -0.544], [1.539, 9.236, -0.544], [-3.079, 3.079, 0.544], [-3.079, 6.157, 0.544], [0.0, 0.0, 0.544], [0.0, 3.079, 0.544], [0.0, 6.157, 0.544], [0.0, 9.236, 0.544], [3.079, 3.079, 0.544], [3.079, 6.157, 0.544], [-3.079, 4.618, 1.633], [-3.079, 7.696, 1.633], [0.0, 1.539, 1.633], [0.0, 4.618, 1.633], [0.0, 7.696, 1.633], [0.0, 10.775, 1.633], [3.079, 4.618, 1.633], [3.079, 7.696, 1.633], [4.618, 7.696, 2.721], [-1.539, 4.618, 2.721], [-4.618, 4.618, 2.721], [1.539, 1.539, 2.721], [1.539, 4.618, 2.721], [1.539, 7.696, 2.721], [-1.539, 7.696, 2.721], [4.618, 4.618, 2.721], [-1.539, 3.079, 3.81], [-1.539, 6.157, 3.81], [-4.618, 6.157, 3.81], [1.539, 3.079, 3.81], [1.539, 6.157, 3.81], [1.539, 9.236, 3.81], [-1.539, 9.236, 3.81], [4.618, 6.157, 3.81], [-0.002, -0.008, 4.9], [-0.003, 3.092, 4.897], [-3.078, 3.088, 4.895], [-3.075, 6.155, 4.905], [3.082, 3.086, 4.9], [3.083, 6.144, 4.893], [-0.004, 6.15, 4.899], [-0.003, 9.24, 4.901], [3.084, 7.689, 5.951], [-0.007, 7.692, 5.977], [-0.006, 1.546, 5.96], [-3.068, 7.708, 5.984], [-0.005, 10.768, 6.01], [-3.077, 4.619, 6.006], [-0.001, 4.625, 6.008], [3.081, 4.614, 6.008], [1.553, 7.674, 7.02], [1.53, 1.559, 7.037], [-1.544, 1.549, 7.034], [-4.62, 4.612, 7.102], [-1.535, 7.704, 7.083], [-1.542, 10.774, 7.114], [1.541, 4.617, 7.108], [-1.54, 4.618, 7.112], [1.572, 9.187, 8.114], [-4.638, 6.183, 8.114], [1.555, 6.161, 8.164], [4.597, 6.182, 8.148], [1.525, 3.082, 8.158], [-1.541, 3.065, 8.159], [-1.52, 9.237, 8.235], [-1.547, 6.168, 8.192], [0.103, 8.824, 9.204], [-0.016, 0.348, 9.178], [3.075, 8.935, 9.237], [-3.138, 6.488, 9.21], [3.076, 6.443, 9.28], [0.025, 6.413, 9.266], [-3.133, 8.926, 9.286], [-0.007, 2.818, 9.302], [-1.267, 10.634, 10.776], [-1.749, 4.83, 11.07], [1.588, 4.6, 11.133], [1.581, 9.955, 11.191], [-4.815, 6.722, 11.598], [0.147, 7.686, 11.743], [3.502, 7.782, 11.878], [-2.484, 8.247, 13.259], [-0.04, 3.051, 13.657], [-3.758, 4.176, 13.638], [4.856, 5.459, 13.792], [1.449, 6.338, 13.879], [2.524, 3.986, 15.555], [-4.875, 6.769, 15.419], [0.027, 9.062, 15.322], [-1.365, 5.575, 15.108], [3.662, 7.918, 15.589], [4.971, 5.401, 17.201], [-2.294, 7.794, 17.324], [-3.62, 4.304, 17.207], [1.075, 6.516, 17.182], [-0.107, 3.119, 17.183], [2.45, 4.207, 19.07], [-4.908, 6.792, 18.947], [0.134, 9.153, 18.907], [-1.243, 5.312, 19.265], [3.589, 7.814, 19.069]]}}, {"contact_face": "(110)", "contact_strains_percent": [-1.2, -6.9], "area_angstrom2": 56.9, "formula": "C54Mg15Si61Y20", "electron_barrier_eV": 0.29, "hole_barrier_eV": 1.93, "interface_energy_J_per_m2": 0.98, "k_mesh": [4, 4, 1], "largest_force_eV_per_angstrom": 0.069, "relaxation_settled": true, "thickest_mixed_layer_angstrom": 1.7, "contact_atoms": 35, "contact_atoms_over_3.6_angstrom_from_the_semiconductors": 20, "structure_from_the_learned_potential": {"lattice_angstrom": [[6.157, 0.0, 0.0], [0.0, 9.236, 0.0], [1.198, 3.247, 37.872]], "species": ["Y", "Y", "Mg", "Mg", "Mg", "Y", "Si", "Y", "Y", "Y", "Mg", "Y", "Si", "Si", "Si", "Si", "Si", "Si", "C", "C", "C", "C", "C", "C", "Si", "Si", "Si", "Si", "Si", "Si", "C", "C", "C", "C", "C", "C", "Si", "Si", "Si", "Si", "Si", "Si", "C", "C", "C", "C", "C", "C", "Si", "Si", "Si", "Si", "Si", "Si", "C", "C", "C", "C", "C", "C", "Si", "Si", "Si", "Si", "Si", "Si", "C", "C", "C", "C", "C", "C", "Si", "Si", "Si", "Si", "Si", "Si", "C", "C", "C", "C", "C", "C", "Si", "Si", "Si", "Si", "Si", "Si", "C", "C", "C", "C", "C", "C", "Si", "Si", "Si", "Si", "Si", "Si", "C", "C", "C", "C", "C", "C", "Si", "Si", "Si", "Si", "Si", "Si", "C", "C", "C", "C", "C", "C", "Si", "Si", "Si", "Si", "Si", "Si", "Y", "Y", "Mg", "Y", "Mg", "Y", "Mg", "Y", "Y", "Y", "Mg", "Mg", "Mg", "Mg", "Mg", "Y", "Y", "Y", "Mg", "Mg", "Mg", "Y", "Y", "Y"], "cartesian_positions_angstrom": [[4.898, 7.513, -15.743], [1.256, 4.402, -15.693], [0.007, 1.352, -15.527], [1.842, 7.51, -15.22], [4.331, 4.429, -15.178], [3.084, 1.359, -15.153], [6.14, 5.936, -13.682], [0.002, 8.645, -12.847], [6.138, 3.196, -12.689], [3.102, 6.101, -12.435], [3.062, 3.093, -12.042], [3.077, 0.099, -11.724], [1.237, 7.667, -10.366], [4.917, 7.67, -10.362], [1.278, 4.544, -10.346], [4.883, 4.549, -10.347], [1.229, 1.639, -10.301], [4.928, 1.641, -10.302], [1.548, 0.014, -9.311], [4.606, 0.016, -9.311], [1.516, 6.129, -9.306], [4.64, 6.13, -9.305], [4.636, 3.1, -9.166], [1.521, 3.097, -9.163], [3.078, 6.147, -8.233], [3.078, 0.014, -8.204], [-0.0, 0.012, -8.186], [6.158, 6.142, -8.161], [3.079, 3.086, -8.146], [6.157, 3.095, -8.073], [3.078, 7.696, -7.135], [6.157, 7.702, -7.106], [3.078, 1.529, -7.088], [3.078, 4.64, -7.089], [6.157, 1.522, -7.064], [6.156, 4.642, -7.038], [1.545, 7.698, -6.006], [4.611, 7.698, -6.006], [1.544, 1.53, -5.983], [4.613, 1.529, -5.982], [1.549, 4.632, -5.976], [4.608, 4.632, -5.976], [1.542, 3.079, -4.904], [1.543, 6.169, -4.902], [1.542, -0.006, -4.904], [4.614, 3.079, -4.904], [4.614, 6.169, -4.902], [4.614, -0.007, -4.904], [3.079, 0.0, -3.81], [3.079, 3.079, -3.81], [3.079, 6.157, -3.81], [6.157, 0.0, -3.81], [6.157, 3.079, -3.81], [6.157, 6.157, -3.81], [3.079, 1.539, -2.721], [3.079, 4.618, -2.721], [3.079, 7.696, -2.721], [6.157, 1.539, -2.721], [6.157, 4.618, -2.721], [6.157, 7.696, -2.721], [4.618, 7.696, -1.633], [4.618, 1.539, -1.633], [4.618, 4.618, -1.633], [1.539, 7.696, -1.633], [1.539, 1.539, -1.633], [1.539, 4.618, -1.633], [4.618, 0.0, -0.544], [4.618, 3.079, -0.544], [4.618, 6.157, -0.544], [1.539, 0.0, -0.544], [1.539, 3.079, -0.544], [1.539, 6.157, -0.544], [0.0, 6.157, 0.544], [0.0, 0.0, 0.544], [0.0, 3.079, 0.544], [3.079, 6.157, 0.544], [3.079, 0.0, 0.544], [3.079, 3.079, 0.544], [0.0, 7.696, 1.633], [0.0, 1.539, 1.633], [0.0, 4.618, 1.633], [3.079, 7.696, 1.633], [3.079, 1.539, 1.633], [3.079, 4.618, 1.633], [1.539, 4.618, 2.721], [1.539, 7.696, 2.721], [1.539, 1.539, 2.721], [4.618, 4.618, 2.721], [4.618, 7.696, 2.721], [4.618, 1.539, 2.721], [1.539, 6.157, 3.81], [1.539, 0.0, 3.81], [1.539, 3.079, 3.81], [4.618, 6.157, 3.81], [4.618, 0.0, 3.81], [4.618, 3.079, 3.81], [3.085, 3.08, 4.889], [3.083, 6.158, 4.9], [3.083, -0.009, 4.896], [6.152, 3.081, 4.889], [6.154, 6.159, 4.903], [6.153, -0.01, 4.897], [6.146, 1.535, 5.966], [3.088, 1.536, 5.968], [3.087, 4.621, 5.99], [6.15, 4.62, 5.993], [3.086, 7.69, 6.018], [6.151, 7.691, 6.025], [1.539, 1.547, 7.014], [1.542, 4.598, 7.057], [4.616, 1.538, 7.062], [4.618, 4.604, 7.088], [1.544, 7.696, 7.102], [4.615, 7.699, 7.127], [1.533, 3.068, 8.118], [1.543, 0.027, 8.118], [4.61, 3.071, 8.157], [1.547, 6.129, 8.17], [4.611, 0.004, 8.22], [4.621, 6.146, 8.234], [0.058, 0.334, 9.202], [3.016, 0.356, 9.23], [3.051, 2.892, 9.228], [0.008, 2.92, 9.228], [3.044, 5.954, 9.287], [0.05, 5.973, 9.289], [4.654, 7.843, 10.758], [1.621, 7.701, 11.22], [1.511, 4.393, 11.279], [4.577, 4.447, 11.364], [3.282, 1.515, 11.663], [0.217, 1.526, 11.778], [3.212, 6.192, 13.841], [0.139, 6.091, 14.213], [4.317, 9.143, 14.235], [2.154, 3.124, 14.286], [1.262, 9.149, 14.281], [5.213, 3.025, 14.282], [1.097, 4.588, 17.104], [3.231, 1.508, 16.951], [5.39, 7.667, 17.002], [4.184, 4.655, 16.812], [0.149, 1.51, 16.927], [2.291, 7.601, 16.889], [5.267, 3.209, 19.537], [1.197, 9.165, 19.533], [3.226, 5.965, 19.599], [2.221, 2.972, 19.747], [4.268, 9.196, 19.687], [0.12, 6.183, 19.782]]}, "structure_relaxed_in_r2scan": {"lattice_angstrom": [[6.157, 0.0, 0.0], [0.0, 9.236, 0.0], [1.155, 3.201, 37.895]], "species": ["Y", "Y", "Mg", "Mg", "Mg", "Y", "Si", "Y", "Y", "Y", "Mg", "Y", "Si", "Si", "Si", "Si", "Si", "Si", "C", "C", "C", "C", "C", "C", "Si", "Si", "Si", "Si", "Si", "Si", "C", "C", "C", "C", "C", "C", "Si", "Si", "Si", "Si", "Si", "Si", "C", "C", "C", "C", "C", "C", "Si", "Si", "Si", "Si", "Si", "Si", "C", "C", "C", "C", "C", "C", "Si", "Si", "Si", "Si", "Si", "Si", "C", "C", "C", "C", "C", "C", "Si", "Si", "Si", "Si", "Si", "Si", "C", "C", "C", "C", "C", "C", "Si", "Si", "Si", "Si", "Si", "Si", "C", "C", "C", "C", "C", "C", "Si", "Si", "Si", "Si", "Si", "Si", "C", "C", "C", "C", "C", "C", "Si", "Si", "Si", "Si", "Si", "Si", "C", "C", "C", "C", "C", "C", "Si", "Si", "Si", "Si", "Si", "Si", "Y", "Y", "Mg", "Y", "Mg", "Y", "Mg", "Y", "Y", "Y", "Mg", "Mg", "Mg", "Mg", "Mg", "Y", "Y", "Y", "Mg", "Mg", "Mg", "Y", "Y", "Y"], "cartesian_positions_angstrom": [[4.848, 7.58, -15.713], [1.245, 4.494, -15.705], [-0.025, 1.406, -15.441], [1.797, 7.616, -15.218], [4.321, 4.493, -15.236], [3.046, 1.441, -15.271], [6.125, 6.015, -13.673], [0.027, 8.731, -12.739], [6.114, 3.278, -12.67], [3.092, 6.095, -12.533], [3.03, 3.069, -12.127], [3.099, 0.077, -11.928], [1.299, 7.658, -10.387], [4.866, 7.665, -10.389], [1.306, 4.566, -10.374], [4.85, 4.57, -10.37], [1.278, 1.6, -10.332], [4.884, 1.609, -10.331], [1.543, -0.002, -9.296], [4.615, 0.003, -9.3], [1.51, 6.131, -9.288], [4.647, 6.135, -9.29], [4.638, 3.093, -9.2], [1.521, 3.089, -9.203], [3.078, 6.145, -8.229], [3.079, 0.004, -8.2], [0.0, 0.001, -8.18], [6.157, 6.141, -8.152], [3.079, 3.075, -8.169], [6.159, 3.087, -8.103], [3.079, 7.688, -7.119], [6.157, 7.697, -7.089], [3.08, 1.53, -7.085], [3.079, 4.626, -7.093], [6.157, 1.524, -7.064], [6.158, 4.628, -7.043], [1.546, 7.695, -6.002], [4.611, 7.694, -6.002], [1.546, 1.531, -5.988], [4.613, 1.53, -5.987], [1.549, 4.624, -5.983], [4.609, 4.624, -5.984], [1.543, 3.077, -4.901], [1.543, 6.162, -4.899], [1.543, -0.005, -4.901], [4.615, 3.078, -4.901], [4.614, 6.162, -4.9], [4.614, -0.006, -4.901], [3.079, 0.0, -3.81], [3.079, 3.079, -3.81], [3.079, 6.157, -3.81], [6.157, 0.0, -3.81], [6.157, 3.079, -3.81], [6.157, 6.157, -3.81], [3.079, 1.539, -2.721], [3.079, 4.618, -2.721], [3.079, 7.696, -2.721], [6.157, 1.539, -2.721], [6.157, 4.618, -2.721], [6.157, 7.696, -2.721], [4.618, 7.696, -1.633], [4.618, 1.539, -1.633], [4.618, 4.618, -1.633], [1.539, 7.696, -1.633], [1.539, 1.539, -1.633], [1.539, 4.618, -1.633], [4.618, 0.0, -0.544], [4.618, 3.079, -0.544], [4.618, 6.157, -0.544], [1.539, 0.0, -0.544], [1.539, 3.079, -0.544], [1.539, 6.157, -0.544], [0.0, 6.157, 0.544], [0.0, 0.0, 0.544], [0.0, 3.079, 0.544], [3.079, 6.157, 0.544], [3.079, 0.0, 0.544], [3.079, 3.079, 0.544], [0.0, 7.696, 1.633], [0.0, 1.539, 1.633], [0.0, 4.618, 1.633], [3.079, 7.696, 1.633], [3.079, 1.539, 1.633], [3.079, 4.618, 1.633], [1.539, 4.618, 2.721], [1.539, 7.696, 2.721], [1.539, 1.539, 2.721], [4.618, 4.618, 2.721], [4.618, 7.696, 2.721], [4.618, 1.539, 2.721], [1.539, 6.157, 3.81], [1.539, 0.0, 3.81], [1.539, 3.079, 3.81], [4.618, 6.157, 3.81], [4.618, 0.0, 3.81], [4.618, 3.079, 3.81], [3.09, 3.083, 4.897], [3.084, 6.159, 4.906], [3.084, -0.006, 4.902], [6.15, 3.082, 4.897], [6.155, 6.159, 4.906], [6.154, -0.006, 4.902], [6.149, 1.537, 5.972], [3.096, 1.538, 5.974], [3.094, 4.62, 5.991], [6.156, 4.621, 5.99], [3.091, 7.695, 6.008], [6.152, 7.694, 6.012], [1.544, 1.556, 7.023], [1.547, 4.597, 7.065], [4.625, 1.539, 7.086], [4.628, 4.613, 7.1], [1.545, 7.698, 7.09], [4.621, 7.704, 7.13], [1.543, 3.066, 8.134], [1.544, 0.033, 8.094], [4.629, 3.079, 8.152], [1.555, 6.128, 8.14], [4.626, 0.006, 8.244], [4.629, 6.152, 8.246], [0.097, 0.298, 9.25], [2.994, 0.258, 9.259], [3.077, 2.937, 9.258], [0.015, 2.917, 9.269], [3.027, 6.032, 9.299], [0.085, 6.072, 9.309], [4.687, 7.833, 10.79], [1.672, 7.726, 11.38], [1.42, 4.408, 11.291], [4.496, 4.455, 11.339], [3.184, 1.53, 11.623], [0.092, 1.522, 11.825], [3.158, 6.122, 13.977], [0.067, 6.094, 14.274], [4.151, 9.14, 14.222], [2.03, 3.103, 14.299], [1.104, 9.151, 14.35], [5.084, 3.064, 14.311], [1.014, 4.584, 17.063], [3.12, 1.519, 16.965], [5.29, 7.672, 16.977], [4.094, 4.646, 16.844], [0.039, 1.511, 16.947], [2.205, 7.62, 16.95], [5.18, 3.177, 19.56], [1.114, 9.212, 19.591], [3.187, 6.022, 19.625], [2.142, 3.004, 19.75], [4.188, 9.222, 19.675], [0.079, 6.197, 19.769]]}}], "notes_on_the_results": {"notes": ["in 1 of its 2 cells the two crystals have mixed, so the interface isn't abrupt: the barrier there is that of the mixed layer found, and not of the contact's own crystal and face, and the interface energy includes the heat of that reaction, as far as this thin cell and short search let it go", "the search could add or remove atoms at the chemical potentials given, as if from a reservoir, and the interface energy includes what that gained; had the two crystals been their only source, with pure elements left over, the same cells would give 1.56 J/m², or less if those elements reacted in turn"]}, "run_times": ["structure search with the learned potential PET-MAD, 2 runs (150 to 191 atoms): 639 to 921 s each on 16 vCPUs (AMD EPYC).", "r²SCAN relaxation in our DFT code, 2 runs (150 to 191 atoms): 207 to 360 s each on 16 vCPUs (AMD EPYC).", "r²SCAN single point in our DFT code (191 atoms): 439 s on 16 vCPUs (AMD EPYC).", "r²SCAN single point in our DFT code (150 atoms): 128 s on 16 vCPUs (AMD EPYC)."]}